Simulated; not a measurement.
{"formula": "BiCu2O4", "space_group": "Fddd", "property": "lattice thermal conductivity", "of": {"temperature_K": 300}, "method": {"name": "harmonic phonons by finite displacements in r²SCAN", "program": "Our DFT code for the forces and phonopy 4.13 for the interpolation, with our own scripts for the force constants and sums", "known_error": "In our tests of r²SCAN, 11 of 136 crystals with a measured structure had an imaginary mode, and in 7 crystals whose lowest mode was at 20i to 73i cm⁻¹, VASP's lay within 9 cm⁻¹ of it."}, "notes": ["The electrons are smeared by 0.15 eV, which weakens any anomaly that comes from the Fermi surface.", "The k-points can move a metal's low modes far: in our tests a denser mesh raised one by half in one metal, and made a large imaginary one real in another.", "The spectrum is that of this magnetic state, and weak moments that the real metal lacks could hide an instability.", "The vibrations are calculated without spin–orbit coupling, which can shift them with such heavy atoms.", "The remaining notes are on the crystal's structure and ground state.", "r²SCAN binds monovalent Cu in oxides too weakly against divalent Cu and the metal, by about 0.1 eV for each Cu atom in our test against measurement. So it makes Cu₂O unstable against CuO and Cu, though the real one is stable.", "Without a U, r²SCAN can turn an insulating oxide or halide with moments into a metal.", "r²SCAN can give a metal moments that are too large, or that the real one lacks, and can choose the wrong order."], "caution": "Some of these results are doubtful; see the notes after them.", "structure": {"origin_choice": 2, "cell": {"a": 6.528, "b": 9.162, "c": 11.674}, "sites": [["Bi", "8a", 0.125, 0.125, 0.125], ["Cu", "16d", 0.5, 0.5, 0.5], ["O", "32h", 0.0339, 0.2969, 0.989]], "relaxed_in": "r²SCAN", "starting_structure": "a calculated one from the Alexandria database"}, "values": {"conductivity_W_per_m_K": null}, "ground_state": {"method": "r²SCAN", "program": "our DFT code", "energy_above_hull_meV_per_atom": 107, "magnetic_order": "ferromagnetic", "kind_of_order_is_decided_in_this_method": false}, "notes_on_the_results": {"notes": ["No conductivity was calculated, since the Boltzmann equation needs every phonon to be real.", "The imaginary modes weren't calculated again with more k-points, although too few can make one where the bands are steep.", "There are imaginary modes at 5 of the 5 wavevectors that were calculated. The lowest calculated mode is 369i cm⁻¹ at Γ. It has 100% of its kinetic energy on O. O moves furthest. So in r²SCAN the crystal would distort at 0 K, but that functional can invent such a mode in a magnetic metal. In our test it gave a stable ferromagnet (hcp Co) a mode of about 250i cm⁻¹ in two codes, where PBEsol has a real one at 266 cm⁻¹.", "The remaining notes are on the crystal's structure and ground state.", "The crystal lies 107 meV per atom above another structure of this formula, one from our own calculations in space group I4_1/a.", "The magnetic order is undecided, since the lowest states are too close to rank with confidence."]}, "run_times": {"this_property": ["Our DFT code, r²SCAN single point, 57 runs (spin-polarised): from 16 s (14 atoms, 256 k-points) to 1.9 min (28 atoms, 128 k-points) on 16 vCPUs (AMD EPYC), summing to 75 min.", "phonopy, phonon spectrum and thermal properties from given force constants (14 atoms): 2 s on 4 vCPUs (AMD EPYC).", "phonopy, phonon density of states from given force constants (14 atoms): 2 s on 4 vCPUs (AMD EPYC).", "Together these used 20 vCPU-hours."]}}